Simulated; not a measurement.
{"series": "Ions by the loss of X from B(thf)X3, in the gas", "what_changes": "the ligand X", "about": "These values are gathered from the members' own records, and the series may have further members that aren't given here. A pair of members is compared in the methods that have both. The methods disagree on it if two put it in opposite orders, each by more than any stated margin, and it's otherwise too close to tell if one is within that margin. Signs are counted likewise. A percentage is null where the mean size is within the margin. Agreement between methods doesn't show that they're right.", "quantities": [{"quantity": "the threshold at 0 K of dissociative attachment, with the electron on what is lost, in eV", "methods_and_checks": ["A threshold is the least energy that an electron has to bring for the parts at rest, with no barrier or resonance calculated, and a negative one means that the step gives out energy. Single points in PySCF, in a triple-zeta basis with diffuse functions (quadruple zeta for CCSD(T)), on ωB97X-D3(BJ) structures, with a shared spin–orbit shift and, unless the value is vertical, zero-point energy. A member may never have been made. Each ion has the lowest form that any start reached. Other isomers weren't searched for, and may lie lower. Thresholds of attachment aren't checked against measurements."], "members": [{"member": "e⁻ + BH3(thf) → BH2(thf) + H⁻ (X = H)", "ωB97M-V": 3.6, "PBE0-D3(BJ)": 3.55, "r²SCAN-D4": 3.42, "B2GP-PLYP-D3(BJ)": 3.74, "CCSD(T)": 3.61}, {"member": "e⁻ + BMe3(thf) → BMe2(thf) + CH3⁻ (X = Me)", "ωB97M-V": 4.27, "PBE0-D3(BJ)": 4.14, "r²SCAN-D4": 3.98, "B2GP-PLYP-D3(BJ)": 4.2, "CCSD(T)": 4.18}, {"member": "e⁻ + BF3(thf) → BF2(thf) + F⁻ (X = F)", "ωB97M-V": 4.19, "PBE0-D3(BJ)": 4.0, "r²SCAN-D4": 3.96, "B2GP-PLYP-D3(BJ)": 4.05, "CCSD(T)": 4.14}, {"member": "e⁻ + BCl3(thf) → BCl2(thf) + Cl⁻ (X = Cl)", "ωB97M-V": 1.54, "PBE0-D3(BJ)": 1.37, "r²SCAN-D4": 1.24, "B2GP-PLYP-D3(BJ)": 1.44, "CCSD(T)": 1.48}, {"member": "e⁻ + BBr3(thf) → BBr2(thf) + Br⁻ (X = Br)", "ωB97M-V": 0.97, "PBE0-D3(BJ)": 0.8, "r²SCAN-D4": 0.65, "B2GP-PLYP-D3(BJ)": 0.89, "CCSD(T)": 0.87}], "agreement": {"margin": 0.05, "all methods": {"on_each_member's_sign": {"agree": 5, "disagree": 0}, "on_each_pair's_order": {"agree": 9, "disagree": 0, "too_close_to_tell": 1}}, "PBE0-D3(BJ) against ωB97M-V": {"on_each_member's_sign": {"agree": 5, "disagree": 0}, "on_each_pair's_order": {"agree": 10, "disagree": 0}, "mean_difference": -0.142, "mean_absolute_difference_as_percent_of_the_mean_size": 4.9, "mean_absolute_difference_in_changes_between_members_as_percent_of_their_mean_size": 3.5}, "r²SCAN-D4 against ωB97M-V": {"on_each_member's_sign": {"agree": 5, "disagree": 0}, "on_each_pair's_order": {"agree": 9, "disagree": 0, "too_close_to_tell": 1}, "mean_difference": -0.264, "mean_absolute_difference_as_percent_of_the_mean_size": 9.1, "mean_absolute_difference_in_changes_between_members_as_percent_of_their_mean_size": 3.8}, "B2GP-PLYP-D3(BJ) against ωB97M-V": {"on_each_member's_sign": {"agree": 5, "disagree": 0}, "on_each_pair's_order": {"agree": 10, "disagree": 0}, "mean_difference": -0.05, "mean_absolute_difference_as_percent_of_the_mean_size": 3.6, "mean_absolute_difference_in_changes_between_members_as_percent_of_their_mean_size": 6.4}, "CCSD(T) against ωB97M-V": {"on_each_member's_sign": {"agree": 5, "disagree": 0}, "on_each_pair's_order": {"agree": 9, "disagree": 0, "too_close_to_tell": 1}, "mean_difference": -0.058, "mean_absolute_difference_as_percent_of_the_mean_size": 2.1, "mean_absolute_difference_in_changes_between_members_as_percent_of_their_mean_size": 2.8}}}, {"quantity": "the threshold at 0 K of dissociative ionisation, in eV", "methods_and_checks": ["A threshold is the least energy that an electron has to bring for the parts at rest, with no barrier or resonance calculated, and a negative one means that the step gives out energy. Single points in PySCF, in a triple-zeta basis with diffuse functions (quadruple zeta for CCSD(T)), on ωB97X-D3(BJ) structures, with a shared spin–orbit shift and, unless the value is vertical, zero-point energy. A member may never have been made. Each ion has the lowest form that any start reached. Other isomers weren't searched for, and may lie lower. The check that follows covers only the members that are marked as within it. On 16 measured thresholds of dissociative ionisation (of halomethanes, three hydrides and three carbonyls), ωB97M-V is off by a mean of 0.25 eV (2.1%), which passes the limit of 3% that was set beforehand, as do its trends."], "members": [{"member": "e⁻ + BH3(thf) → BH2(thf)⁺ + H + 2 e⁻ (X = H)", "ωB97M-V": 8.94, "PBE0-D3(BJ)": 8.91, "r²SCAN-D4": 8.95, "B2GP-PLYP-D3(BJ)": 8.81, "CCSD(T)": 8.98}, {"member": "e⁻ + BMe3(thf) → BMe2(thf)⁺ + CH3 + 2 e⁻ (X = Me)", "ωB97M-V": 8.03, "PBE0-D3(BJ)": 7.97, "r²SCAN-D4": 7.82, "B2GP-PLYP-D3(BJ)": 7.91, "CCSD(T)": 8.09}, {"member": "e⁻ + BF3(thf) → BF2(thf)⁺ + F + 2 e⁻ (X = F)", "ωB97M-V": 11.97, "PBE0-D3(BJ)": 11.88, "r²SCAN-D4": 11.99, "B2GP-PLYP-D3(BJ)": 11.92, "CCSD(T)": 12.04}, {"member": "e⁻ + BCl3(thf) → BCl2(thf)⁺ + Cl + 2 e⁻ (X = Cl)", "ωB97M-V": 9.84, "PBE0-D3(BJ)": 9.82, "r²SCAN-D4": 9.8, "B2GP-PLYP-D3(BJ)": 9.73, "CCSD(T)": 9.84}, {"member": "e⁻ + BBr3(thf) → BBr2(thf)⁺ + Br + 2 e⁻ (X = Br)", "ωB97M-V": 9.04, "PBE0-D3(BJ)": 9.11, "r²SCAN-D4": 9.09, "B2GP-PLYP-D3(BJ)": 9.02, "CCSD(T)": 9.11}], "agreement": {"margin": 0.05, "all methods": {"on_each_member's_sign": {"agree": 5, "disagree": 0}, "on_each_pair's_order": {"agree": 10, "disagree": 0}}, "PBE0-D3(BJ) against ωB97M-V": {"on_each_member's_sign": {"agree": 5, "disagree": 0}, "on_each_pair's_order": {"agree": 10, "disagree": 0}, "mean_difference": -0.026, "mean_absolute_difference_as_percent_of_the_mean_size": 0.6, "mean_absolute_difference_in_changes_between_members_as_percent_of_their_mean_size": 4.1}, "r²SCAN-D4 against ωB97M-V": {"on_each_member's_sign": {"agree": 5, "disagree": 0}, "on_each_pair's_order": {"agree": 10, "disagree": 0}, "mean_difference": -0.034, "mean_absolute_difference_as_percent_of_the_mean_size": 0.7, "mean_absolute_difference_in_changes_between_members_as_percent_of_their_mean_size": 6.6}, "B2GP-PLYP-D3(BJ) against ωB97M-V": {"on_each_member's_sign": {"agree": 5, "disagree": 0}, "on_each_pair's_order": {"agree": 10, "disagree": 0}, "mean_difference": -0.086, "mean_absolute_difference_as_percent_of_the_mean_size": 0.9, "mean_absolute_difference_in_changes_between_members_as_percent_of_their_mean_size": 3.3}, "CCSD(T) against ωB97M-V": {"on_each_member's_sign": {"agree": 5, "disagree": 0}, "on_each_pair's_order": {"agree": 10, "disagree": 0}, "mean_difference": 0.048, "mean_absolute_difference_as_percent_of_the_mean_size": 0.5, "mean_absolute_difference_in_changes_between_members_as_percent_of_their_mean_size": 1.9}}}, {"quantity": "the threshold at 0 K of dissociative attachment, with the electron on what remains, in eV", "methods_and_checks": ["A threshold is the least energy that an electron has to bring for the parts at rest, with no barrier or resonance calculated, and a negative one means that the step gives out energy. Single points in PySCF, in a triple-zeta basis with diffuse functions (quadruple zeta for CCSD(T)), on ωB97X-D3(BJ) structures, with a shared spin–orbit shift and, unless the value is vertical, zero-point energy. A member may never have been made. Each ion has the lowest form that any start reached. Other isomers weren't searched for, and may lie lower. Thresholds of attachment aren't checked against measurements."], "members": [{"member": "e⁻ + BH3(thf) → BH2(thf)⁻ (as loosely held pieces) + H (X = H)", "note": "BH2(thf)⁻ has 1 stretched or broken B–O bond (4.86 Å). Without the long bond, its pieces are BH2 (Hirshfeld charge -0.88) and C4H8O (Hirshfeld charge -0.12). So this value isn't comparable with an intact ion's. The methods disagree on the spin of BH2(thf)⁻: the singlet is lower in ωB97M-V, by up to 0.06 eV. The relaxed BH2(thf)⁻ is taken as the triplet in every method.", "ωB97M-V": 4.83, "PBE0-D3(BJ)": 4.53, "r²SCAN-D4": 4.41, "B2GP-PLYP-D3(BJ)": 4.81, "CCSD(T)": 4.78}, {"member": "e⁻ + BMe3(thf) → BMe2(thf)⁻ (as loosely held pieces) + CH3 (X = Me)", "note": "BMe2(thf)⁻ has 1 stretched or broken B–O bond (4.95 Å). Without the long bond, its pieces are C2H6B (Hirshfeld charge -0.81) and C4H8O (Hirshfeld charge -0.20). So this value isn't comparable with an intact ion's.", "ωB97M-V": 4.4, "PBE0-D3(BJ)": 4.34, "r²SCAN-D4": 4.19, "B2GP-PLYP-D3(BJ)": 4.38, "CCSD(T)": 4.3}, {"member": "e⁻ + BF3(thf) → BF2(thf)⁻ (as loosely held pieces) + F (X = F)", "note": "BF2(thf)⁻ has 1 stretched or broken B–O bond (4.94 Å). Without the long bond, its pieces are BF2 (Hirshfeld charge -0.83) and C4H8O (Hirshfeld charge -0.17). So this value isn't comparable with an intact ion's.", "ωB97M-V": 6.49, "PBE0-D3(BJ)": 6.49, "r²SCAN-D4": 6.64, "B2GP-PLYP-D3(BJ)": 6.61, "CCSD(T)": 6.55}, {"member": "e⁻ + BCl3(thf) → BCl2(thf)⁻ (rearranged) + Cl (X = Cl)", "note": "BCl2(thf)⁻ has 1 stretched or broken O–C bond (2.95 Å). So this value isn't comparable with an intact ion's.", "ωB97M-V": 3.78, "PBE0-D3(BJ)": 3.5, "r²SCAN-D4": 3.22, "B2GP-PLYP-D3(BJ)": 3.57, "CCSD(T)": 3.63}, {"member": "e⁻ + BBr3(thf) → BBr2(thf)⁻ (as loosely held pieces) + Br (X = Br)", "note": "BBr2(thf)⁻ has 1 stretched or broken B–O bond (5.36 Å). Without the long bond, its pieces are BBr2 (Hirshfeld charge -0.84) and C4H8O (Hirshfeld charge -0.16). So this value isn't comparable with an intact ion's.", "ωB97M-V": 3.1, "PBE0-D3(BJ)": 3.22, "r²SCAN-D4": 3.18, "B2GP-PLYP-D3(BJ)": 3.23, "CCSD(T)": 3.02}], "agreement": {"margin": 0.05, "all methods": {"on_each_member's_sign": {"agree": 5, "disagree": 0}, "on_each_pair's_order": {"agree": 9, "disagree": 0, "too_close_to_tell": 1}}, "PBE0-D3(BJ) against ωB97M-V": {"on_each_member's_sign": {"agree": 5, "disagree": 0}, "on_each_pair's_order": {"agree": 10, "disagree": 0}, "mean_difference": -0.104, "mean_absolute_difference_as_percent_of_the_mean_size": 3.4, "mean_absolute_difference_in_changes_between_members_as_percent_of_their_mean_size": 14.3}, "r²SCAN-D4 against ωB97M-V": {"on_each_member's_sign": {"agree": 5, "disagree": 0}, "on_each_pair's_order": {"agree": 9, "disagree": 0, "too_close_to_tell": 1}, "mean_difference": -0.192, "mean_absolute_difference_as_percent_of_the_mean_size": 6.3, "mean_absolute_difference_in_changes_between_members_as_percent_of_their_mean_size": 24.5}, "B2GP-PLYP-D3(BJ) against ωB97M-V": {"on_each_member's_sign": {"agree": 5, "disagree": 0}, "on_each_pair's_order": {"agree": 10, "disagree": 0}, "mean_difference": 0.0, "mean_absolute_difference_as_percent_of_the_mean_size": 2.2, "mean_absolute_difference_in_changes_between_members_as_percent_of_their_mean_size": 10.5}, "CCSD(T) against ωB97M-V": {"on_each_member's_sign": {"agree": 5, "disagree": 0}, "on_each_pair's_order": {"agree": 10, "disagree": 0}, "mean_difference": -0.064, "mean_absolute_difference_as_percent_of_the_mean_size": 1.9, "mean_absolute_difference_in_changes_between_members_as_percent_of_their_mean_size": 6.0}}}]}